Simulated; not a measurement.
{"formula": "Sr4RuO6", "space_group": "R-3c", "property": "surface energy and band edges", "of": {"face": "(1 0 -1 1)", "terminations": ["Sr, with O at 0.30 Å beneath it as cut", "O, with 2 Sr at 0.22 Å beneath it as cut"]}, "method": {"name": "r²SCAN on a slab, with HSE06 for the band edges that are marked so", "program": "dft", "known_error": "Magnets with a gap are untested, and on ten faces of other crystals ionisation energies were on average 0.8 eV too low in r²SCAN and 0.4 eV off in HSE06, and up to 1.7 and 1.1 too low."}, "notes": ["Those differ slightly, which adds to the error of any difference between the runs, and can by itself fail a check.", "The slab was started in the crystal's magnetic order, and no other was tried at the face.", "The moments are sizes, for each element's outermost atoms, however deep those lie. Each is within a sphere whose radius is about 0.4 of its atom's shortest bond, so a change in that bond at the face changes the value by that alone.", "The cut breaks 25.4 Sr–O (2.45 to 2.81 Å) and 2.1 Ru–O (2.04 Å) bonds per nm², for the two new faces together.", "The slab's two sides differ, so its energy and stress are their means, and any pair of numbers is in the order of the terminations.", "The slab's atoms weren't shaken in DFT, so any distortion that orders the orbitals at the face may have been missed. In our tests with a U on six faces whose ions have a choice of orbitals, shaking lowered two surface energies, by 12 and 23%.", "The slab is bare and stoichiometric. A learned potential (PET-OMat) chose its cut and starting positions, from which r²SCAN relaxed it, with its middle held. A reconstruction may have been missed.", "The remaining notes are on the crystal's structure and ground state.", "r²SCAN can choose the wrong magnetic order, or give one to a crystal that really has none."], "caution": "The crystal's structure or ground state is in some doubt; see the notes after the results.", "values": {"mean_surface_energy_J_per_m2": 1.14, "ionisation_energy_eV": [2.71, 1.87], "electron_affinity_eV": [2.18, 1.34], "ionisation_energy_hse06_eV": [3.63, 2.73], "electron_affinity_hse06_eV": [1.69, 0.79], "mean_tensile_surface_stress_averaged_over_directions_N_per_m": 0.6, "outer_atoms_move_out_from_slab_middle_A": [{"Sr": -0.24}, {"O": -0.1}], "moment_within_spheres_of_topmost_atoms_μB": [{"Ru": 0.95}, {"Ru": 1.12}], "their_moment_within_spheres_in_the_crystal_μB": [{"Ru": 1.17}, {"Ru": 1.17}]}, "structure": {"cell": {"a": 9.791, "c": 11.758}, "sites": [["Sr", "6a", 0, 0, 0.25], ["Sr", "18e", 0.3639, 0, 0.25], ["Ru", "6b", 0, 0, 0], ["O", "36f", 0.0275, 0.1842, 0.4018]], "relaxed_in": "r²SCAN", "starting_structure": "a calculated one from the Alexandria database", "slab": {"atoms": 66, "thickness_A": 20.6, "surface_cell": {"a": 6.88, "b": 6.88, "gamma": 90.7}}}, "ground_state": {"method": "r²SCAN", "program": "dft", "energy_above_hull_meV_per_atom": 0, "magnetic_order": "antiferromagnetic"}, "notes_on_the_results": {"notes": ["The remaining notes are on the crystal's structure and ground state.", "Without a U, the gap in r²SCAN of a compound with moments on an open d shell can be several times too narrow.", "The ground state leaves out spin–orbit coupling, which is strong on Ru, and can change or remove the moments, and with them the order and any gap."]}, "run_times": {"this_property": ["The learned potential PET-OMat, first guess at the structure, which DFT may not use (22 atoms): 10 s on 4 vCPUs (AMD EPYC).", "The learned potential PET-OMat, screening and relaxations of candidate slabs, 4 runs: from 61 s (at most 96 atoms, 1 face) to 3.4 min (at most 96 atoms, 10 faces) on 16 vCPUs, summing to 8.1 min.", "r²SCAN relaxation in a fixed cell, 9 runs (spin-polarised, cell with vacuum): from 1.7 min (66 atoms, 12 k-points, 5 steps) to 9.6 min (110 atoms, 12 k-points, 7 steps) on 16 vCPUs (AMD EPYC), summing to 41 min.", "r²SCAN single point, 15 runs (spin-polarised): from 13 s (22 atoms, 5×5×5 k-mesh) to 8.3 min (110 atoms, 15 k-points, cell with vacuum) on 16 vCPUs (AMD EPYC), summing to 39 min.", "r²SCAN single point with band energies, 4 runs (spin-polarised): from 9 s (22 atoms, 54 k-points, bands at 1 k-point) to 11 min (110 atoms, 15 k-points, bands at 17 k-points, cell with vacuum) on 16 vCPUs (AMD EPYC), summing to 21 min.", "r²SCAN single point with band energies (22 atoms, 3×3×3 k-mesh, bands at 1 k-point, spin-polarised): 13 s on 4 vCPUs (AMD EPYC).", "HSE06 single point (22 atoms, 3×3×3 k-mesh, spin-polarised): 35 s on 16 vCPUs (AMD EPYC).", "HSE06 single point, unfinished (66 atoms, 6 k-points, spin-polarised, cell with vacuum): 5.2 h on 16 vCPUs (AMD EPYC).", "HSE06 single point (44 atoms, 9 k-points, spin-polarised, cell with vacuum): 44 min on 16 vCPUs (AMD EPYC).", "HSE06 single point, 2 runs (66 atoms, spin-polarised, cell with vacuum): 69 min (6 k-points) and 3.1 h (9 k-points) on 32 vCPUs (AMD EPYC).", "r²SCAN single point, 2 runs (spin-polarised, cell with vacuum): 7.3 min (66 atoms, 9 k-points) and 45 min (110 atoms, 15 k-points) on 16 vCPUs (AMD EPYC).", "r²SCAN single point, 2 runs (48 k-points, spin-polarised, cell with vacuum): 75 min (110 atoms) and 80 min (66 atoms) on 32 vCPUs.", "r²SCAN single point, with its SCF unconverged (110 atoms, 48 k-points, spin-polarised, cell with vacuum): 4.1 h on 32 vCPUs (AMD EPYC).", "r²SCAN single point, with its SCF unconverged (66 atoms, 48 k-points, spin-polarised, cell with vacuum): 86 min on 16 vCPUs (AMD EPYC).", "r²SCAN single point, out of memory (110 atoms, 48 k-points, spin-polarised, cell with vacuum): 2 s on 32 vCPUs (AMD EPYC).", "r²SCAN single point, unfinished (110 atoms, 48 k-points, spin-polarised, cell with vacuum): 5.0 h on 32 vCPUs (AMD EPYC).", "r²SCAN single point with band energies (110 atoms, 48 k-points, bands at 17 k-points, spin-polarised, cell with vacuum): 88 min on 32 vCPUs (AMD EPYC).", "Together these used 721 vCPU-hours.", "These runs were for 5 cuts of its faces together."]}}